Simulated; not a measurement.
{"formula": "SrHfF6", "space_group": "Cmme", "property": "electric field gradients and quadrupole couplings", "method": {"name": "r²SCAN", "program": "dft", "known_error": "In our tests on 74 crystals, 83 quadrupole couplings of various elements lay typically 10% from the measured ones, and within 25% four times in five, though small ones can be far off."}, "notes": ["The gradients are for atoms at rest. Vzz is the tensor's principal value of largest size. A coupling is the size of eQVzz/h, for the isotope's tabulated quadrupole moment Q (Stone, IAEA, INDC(NDS)-0833, 2021). A site's number counts its element's sites in the structure's order.", "Spin–orbit coupling is left out, which can move the gradients at and beside Hf. In our tests it moved some heavy elements' by next to nothing, and Bi's in Bi₂Se₃ by over half.", "The remaining notes are on the crystal's structure and ground state.", "The gap of a halide in r²SCAN is typically 25 to 35% too narrow, by our tests."], "caution": "Some of these results are doubtful; see the notes after them.", "structure": {"cell": {"a": 7.502, "b": 10.926, "c": 5.321}, "sites": [["Sr", "4g", 0, 0.25, 0.4527], ["Hf", "4a", 0.25, 0, 0], ["F", "8m", 0, 0.0756, 0.1535], ["F", "16o", 0.189, 0.1279, 0.7395]], "relaxed_in": "r²SCAN", "starting_structure": "a calculated one from the Open Quantum Materials Database"}, "values": {"sites": {"Sr": {"Vzz_1e21_V_per_m2": 5.01, "asymmetry": 0.33, "isotope": "87Sr", "quadrupole_coupling_size_MHz": 37.0, "highest_NQR_line_MHz": 6.11}, "Hf": {"Vzz_1e21_V_per_m2": 21.2, "asymmetry": 0.06, "Vzz_axis": "along a", "isotope": "177Hf", "quadrupole_coupling_size_MHz": 1730, "highest_NQR_line_MHz": 371}, "F1": {"Vzz_1e21_V_per_m2": 5.46, "asymmetry": 0.82}, "F2": {"Vzz_1e21_V_per_m2": 5.76, "asymmetry": 0.21}}}, "ground_state": {"method": "r²SCAN", "program": "dft", "energy_above_hull_meV_per_atom": 0, "magnetic_order": "none"}, "notes_on_the_results": {"notes": ["Where the asymmetry is near 1, Vzz's sign and axis say little."]}, "run_times": {"this_property": ["r²SCAN single point with electric field gradients (16 atoms, 192 k-points): 18 s on 4 vCPUs (AMD EPYC)."]}}